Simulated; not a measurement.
{"material": "amorphous Bi₂O₃", "nominal_atomic_percent": {"Bi": 40.0, "O": 60.0}, "how_its_cells_were_made": "The learned potential PET-MAD-S 1.6 cooled 6 melts of about 100 atoms (starting temperature 3900 to 4200 K) at 86 to 91 K/ps, with its pressure corrected to DFT's, to 45% of their starting temperature, and then to 300 K in a few ps. VASP, in r²SCAN+rVV10 without spin, then relaxed each glass's atoms and volume at 0 K. Springs kept the hot anions from pairing. So fast a quench leaves more disorder than a real glass has, and the composition may really crystallise or unmix.", "cell": "Number 6 of 6. One cell's values scatter about the glass's.", "atoms_in_the_cell": {"Bi": 40, "O": 60}, "structure": {"method": "A learned potential's quench, last relaxed in r²SCAN+rVV10 by our DFT code.", "cubic_cell_side_angstrom": 12.295, "positions_angstrom": {"Bi": [[9.38, 3.18, 11.21], [5.9, 4.45, 10.6], [4.89, 1.25, 2.89], [3.65, 10.2, 7.86], [10.26, 0.14, 9.55], [9.82, 10.3, 12.22], [8.75, 10.74, 6.83], [11.66, 5.56, 4.0], [0.08, 6.04, 10.04], [9.07, 4.03, 7.87], [0.78, 12.16, 1.62], [3.08, 3.91, 8.98], [8.84, 6.92, 5.21], [3.99, 10.38, 1.14], [3.74, 7.6, 10.8], [7.74, 1.46, 5.05], [6.8, 10.32, 10.42], [5.44, 10.97, 5.06], [10.4, 6.09, 0.67], [11.83, 12.1, 5.77], [7.11, 4.5, 1.75], [12.16, 7.86, 6.83], [5.93, 4.48, 6.52], [0.63, 2.45, 11.25], [7.01, 7.92, 0.77], [6.92, 1.1, 8.6], [5.65, 7.37, 3.85], [2.29, 9.52, 4.37], [11.55, 9.13, 3.16], [6.21, 8.22, 7.16], [1.66, 3.04, 4.01], [12.28, 4.04, 7.24], [2.82, 1.09, 6.54], [7.36, 0.63, 0.41], [1.89, 11.45, 10.52], [4.35, 1.23, 11.13], [3.12, 6.82, 7.15], [10.11, 8.5, 9.47], [10.8, 2.37, 2.58], [9.02, 11.41, 3.08]], "O": [[10.37, 7.27, 3.57], [9.71, 0.9, 3.99], [3.75, 4.15, 10.93], [5.29, 0.42, 0.88], [0.76, 5.92, 6.53], [8.7, 1.73, 9.5], [5.79, 10.6, 7.41], [2.76, 11.93, 0.14], [5.49, 6.51, 6.05], [5.47, 0.88, 5.15], [10.89, 10.74, 7.09], [5.66, 8.37, 11.54], [8.42, 11.15, 9.02], [2.26, 9.7, 2.21], [4.28, 11.54, 3.06], [3.36, 11.33, 5.99], [11.84, 3.01, 4.35], [11.05, 5.52, 8.49], [11.0, 11.64, 1.97], [7.43, 10.74, 0.23], [2.18, 1.11, 4.51], [0.22, 0.37, 11.92], [5.04, 5.04, 8.3], [5.6, 2.57, 9.65], [12.28, 7.96, 8.95], [1.04, 0.21, 7.18], [7.0, 1.23, 2.86], [0.58, 1.97, 2.12], [8.45, 5.39, 0.4], [4.27, 8.06, 8.79], [8.76, 0.54, 6.88], [6.46, 0.3, 10.77], [7.27, 2.91, 7.38], [1.81, 8.58, 6.89], [2.88, 9.4, 11.25], [10.64, 7.24, 11.04], [7.81, 5.49, 6.93], [10.97, 10.17, 10.42], [0.51, 10.67, 4.44], [10.17, 5.21, 5.39], [3.95, 11.85, 9.82], [5.97, 8.88, 2.33], [2.41, 6.01, 9.04], [6.86, 8.63, 5.12], [4.32, 8.75, 6.33], [1.86, 3.3, 6.16], [5.88, 6.12, 1.34], [9.5, 12.23, 11.52], [2.07, 1.42, 10.12], [7.68, 11.59, 4.85], [0.68, 8.02, 4.29], [8.43, 4.46, 9.82], [6.46, 3.29, 0.1], [10.62, 4.58, 2.38], [0.85, 3.85, 9.22], [8.49, 9.02, 10.93], [7.5, 6.25, 3.72], [11.05, 4.57, 11.71], [11.08, 2.24, 10.24], [10.03, 10.06, 4.35]]}}, "density": {"method": "The volume that VASP's r²SCAN+rVV10 gave after the learned potential's quench.", "known_error": "It was 4% from the measured density (root mean square) in 45 oxide glasses and dense films.", "g_per_cm3": 8.33}, "thermal_conductivity": {"method": "Calculated by the harmonic theory of Allen and Feldman, in r²SCAN+rVV10 without spin, by our plane-wave PAW DFT code. That relaxed the cell's atoms again at its volume, to 0.003 eV/Å, and found its force constants by perturbation theory, at 500 eV and Γ. They were interpolated to 4×4×4 wavevectors, with the long-ranged forces of the Born charges. A mode's diffusivity sums its couplings to the others by the heat flux, and we gave that sum's delta function a Gaussian's standard deviation of 0.73 meV, which is four spacings of the lower half of the modes. The modes have Bose–Einstein statistics, and the structure is frozen at every temperature. Anharmonicity, the long free paths of sound waves, any electrons' heat and a film's interfaces are left out.", "known_error": "It usually reads low, and it failed its check on films. For about 55 bulk oxide glasses at room temperature, it gave a median 0.8 of the measured value, and 0.65 to 1.1 for eight in ten. About a quarter of those were measured as diffusivities, which we multiplied by our own heat capacities. For 19 oxide and nitride films the median was 0.8 too, but that range was 0.5 to 1.6, and it predicted the changes between one laboratory's films no better than assuming none. In–Zn and In–Ga–Zn oxides read 0.45 to 0.75, and no oxide of Hf or Zr could be checked. Other temperatures are nearly unchecked, and the cold values can be much lower still, as Si₃N₄'s was at 100 K.", "cautions": ["Some of these results are doubtful; see the notes after them."], "at_300_k_w_per_m_k": 0.45, "along_x_y_and_z_at_300_k_w_per_m_k": [0.46, 0.444, 0.446], "by_temperature_w_per_m_k": {"100 K": 0.25, "150 K": 0.329, "200 K": 0.386, "250 K": 0.424, "300 K": 0.45, "400 K": 0.481, "500 K": 0.497, "600 K": 0.506}, "notes_on_the_results": {"cautions": ["In this cell, the Bragg reflections are near or over our limit for a glass, so there may be some crystalline order.", "In this cell, some interpolated modes away from Γ are imaginary, and are left out."]}}, "dielectric_response": {"method": "Perturbation theory in r²SCAN+rVV10 by our DFT code, on a shifted 2×2×2 mesh, with the ions' part from the harmonic modes at Γ. One soft mode can dominate that part in a cell.", "known_error": "These weren't themselves checked against measurements. In 356 oxide cells both constants were a median 2% above those of a method in VASP, whose static constant erred by about 25% against measured oxides. That one was 1.6 to 1.8 times too high for five of nine films with much La or Zr, and only 0.4 to 0.6 of the four highest measured constants, those of Nb₂O₅, SrTa₂O₆, LaLuO₃ and a bismuth borate.", "electronic_dielectric_constant": 5.13, "static_dielectric_constant": 33.1, "mean_born_charges_e": {"Bi": 3.81, "O": -2.54}}, "run_times": ["r²SCAN+rVV10 relaxation, perturbation theory with a field and Allen–Feldman sums in our DFT code (100 atoms): 787 s on 16 vCPUs (AMD EPYC)."]}